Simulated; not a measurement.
{"fragment": "N(CH3)2", "formula": "C2H6N", "covered_by": "Si*, 15 in the cell, or 12.8 a nm²", "face": "CoSi(100)", "about": "Part of a network of reactions for the thermal atomic layer deposition of CoSi on itself. The slab was cut from the crystal at rev-vdW-DF2's lattice (a = 4.419 Å), and is 7.5 Å thick, with its lowest 50% of atoms held and Co and Si outermost. In rev-vdW-DF2 it had the lowest surface energy, by only 1 to 3%, of 29 endings of 6 low-index faces that aren't polar, each in its smallest cell, at chemical potentials midway between those of the film's equilibria with its two neighbouring solids. In rev-vdW-DF2's tests of this slab with Cl, CO and an adatom, a finer k-mesh than the energies' moved an energy of adsorption by up to 0.008 eV (0.5%), a wider cell (where the site was the same) by 0.005 eV (0.3%), and more held layers by 0.01 eV (0.7%), where the percentages are of those energies' mean size. The clean slab has no moment in rev-vdW-DF2, but r²SCAN+rVV10 has a magnetic state that is 20 meV an atom lower, which isn't used.", "method": "Plane-wave PAW DFT in our DFT code. rev-vdW-DF2 made the structures and vibrations, from starts that learned potentials proposed, and r²SCAN+rVV10, optB88-vdW and RPBE are single points on those structures. optB88-vdW is close kin to rev-vdW-DF2, so their agreement shows little. RPBE has no dispersion, so it binds large fragments too weakly, to the slab and to each other. A star marks what is adsorbed. Energies are electronic, with no zero-point energy unless they say so. PET-MAD ran with D3 dispersion. The slab is Co48Si48, with its lowest 48 atoms held, in a cell of 1.17 nm² by 25 Å, with a dipole correction. Its k-mesh is 2×2 shifted for structures and 3×3 for energies, which are extrapolated from a Gaussian smearing of 0.2 eV. Each energy had a search for lower electronic states. rev-vdW-DF2's also tested for a magnet, and the other methods have spin only where it found one. In a bond or a structure the slab's atoms are marked (s) and the layer's (l), and z is from the slab's highest atom under the layer alone. Atoms count as bonded within 1.22 times the sum of their covalent radii plus 0.1 Å, and hollows of different stacking aren't told apart. Wavenumbers are with the slab held still, so by the reduced mass the stretch of a bond to one of its atoms is too low, by up to about half where that atom is much the lighter. The layer is held still too, so the stretch of a heavy atom's bond to one of its light atoms can be several times too low. The layer serves as the surface. Its atoms stay near their places in the lowest arrangement found in which all touch the slab, and none of the slab's moves by over about 1.8 Å. Each energy is taken against that layer alone. Whatever the equation names is added to the whole layer. Whether such a layer would form, or last at a process's temperature, isn't tested here.", "the_layer_alone_in_rev-vdW-DF2": {"copies_by_their_bonds": {"Si to 1 Co and 1 Si": 6, "Si to 1 Co": 6, "Si to 1 Co and 2 Si": 3}, "contacts_of_bonding_length_between_copies": {"Si–Si": 21}}, "known_errors": ["Against 9 binding energies of H, O and small molecules on Ru, Rh and Ir, derived from measurements, the mean absolute error was 0.33 eV (29% of the mean size) in rev-vdW-DF2, 0.49 (43%) in r²SCAN+rVV10, 0.33 (29%) in optB88-vdW and 0.29 (25%) in RPBE. In rev-vdW-DF2, all of them were too strong. RPBE's error is mostly that of NH₃ and two alkanes, which it binds too weakly or not at all. In rev-vdW-DF2, 7 differences between them of over 0.2 eV (0.61 on average) were 25% off, and 100% had the right sign. So rev-vdW-DF2 missed our pass mark (0.2 eV and 25%, with differences under 50% off and 85% right in sign). Trends between faces are barely tested. No measured case had a halogen, a precursor or a large ligand, or was on Mo or a compound.", "That check is of clean faces. Among spectators only two values were checked, water's binding among O on Ru and CO's barrier to burning among O on Rh (with 0.44 of a layer, against the measured 0.5), and the mean absolute error was 0.18 eV (20% of the mean size) in rev-vdW-DF2, 0.33 (37%) in r²SCAN+rVV10, 0.18 (21%) in optB88-vdW and 0.27 (30%) in RPBE. These are too few for a pass.", "A lower arrangement may exist. A fragment that is no step's reactant has seldom had such a start.", "Of 161 random states and tops on covered faces, a search twice as long from another seed found one lower by over 0.1 eV for 29 (18%), by 1.12 eV at most, and only a higher one for 25. It found one for 1 of the 2 that had none.", "In 14 random cases with no spin in the narrower cells, VASP's r²SCAN+rVV10 gave the saddles' heights over their two ends within 0.008 eV of this program's on average (1.0% of their mean size), and 0.04 eV at worst."], "search": "The learned potential PET-MAD relaxed 112 starts, and then 64 changes to the lowest. Another learned potential relaxed the lowest again, with more starts. DFT relaxed 2 of the proposed structures.", "reaction": "2 CH4(g) + NH3(g) → N(CH3)2* + 2.5 H2(g)", "its_energy_eV": {"covered": {"rev-vdW-DF2": 0.83, "r²SCAN+rVV10": 0.98, "optB88-vdW": 0.77, "RPBE": 2.03, "range": "1.26 eV, 109% of their mean size (0.21 eV without RPBE)", "signs": "agree"}, "clean": {"rev-vdW-DF2": 0.76, "r²SCAN+rVV10": 0.9, "optB88-vdW": 0.69, "RPBE": 1.93}}, "rise_from_the_clean_face_eV": {"rev-vdW-DF2": 0.08, "r²SCAN+rVV10": 0.08, "optB88-vdW": 0.08, "RPBE": 0.1, "range": "0.02 eV, of values near zero (0.00 eV without RPBE)", "signs": "agree"}, "in_rev-vdW-DF2": {"bonded": "N to 2 Si", "bonded_on_the_clean_face": "N to 1 Co and 1 Si", "bonds_to_the_slab_Å": {"N5–Si(l)": [1.93, 1.98]}, "own_bonds_Å": {"C1–H2": 1.1, "C1–H3": 1.1, "C1–H4": 1.1, "C1–N5": 1.48, "N5–C6": 1.49, "C6–H7": 1.1, "C6–H8": 1.1, "C6–H9": 1.1}, "bader_charge_e": -0.78, "bader_charges_e": {"C1": 0.29, "H2": 0.03, "H3": 0.02, "H4": 0.02, "N5": -1.49, "C6": 0.28, "H7": 0.02, "H8": 0.02, "H9": 0.03}, "work_function_eV": {"the_layer_alone": 4.51, "with_it": 3.76}, "wavenumbers_cm-1": "107 149 189 238 256 275 290 447 478 875 1008 1074 1101 1142 1203 1384 1411 1416 1425 1436 1444 2917 2924 2990 2992 3007 3023", "structure_Å": "C1 0.00 0.00 4.33; H2 -0.36 0.91 3.84; H3 -0.80 -0.40 4.96; H4 0.88 0.24 4.95; N5 0.38 -1.01 3.31; C6 0.89 -2.23 3.99; H7 1.77 -1.96 4.61; H8 0.10 -2.66 4.63; H9 1.19 -2.98 3.25; Si(l) -0.91 -1.43 1.87; Si(l) 1.52 -0.40 1.88"}, "run_times": ["a search for a fragment's layers with the learned potential PET-MAD (120 atoms): 4,148 s on 16 vCPUs (AMD EPYC).", "anneals by molecular dynamics, and relaxations with a learned potential, and not DFT (111 atoms): 168 s on one shared H100.", "relaxations with a learned potential, and not DFT, 2 runs (111 to 120 atoms): 1 to 33 s each on one shared H100.", "rev-vdW-DF2 relaxation of a slab in our DFT code, 5 runs (111 to 120 atoms): 69 to 160 s each on 16 vCPUs (AMD EPYC, Intel Xeon).", "rev-vdW-DF2 single point on a slab in our DFT code, with a search for lower electronic states, 4 runs (111 to 120 atoms): 29 to 859 s each on 16 vCPUs (AMD EPYC, Intel Xeon).", "a search for a fragment's poses with the learned potential PET-MAD (120 atoms): 851 s on 16 vCPUs (AMD EPYC).", "r²SCAN+rVV10 single point on a slab in our DFT code, with a search for lower electronic states, 2 runs (111 to 120 atoms): 238 to 332 s each on 16 vCPUs (AMD EPYC, Intel Xeon).", "optB88-vdW single point on a slab in our DFT code, with a search for lower electronic states, 2 runs (111 to 120 atoms): 75 to 195 s each on 16 vCPUs (Intel Xeon).", "RPBE single point on a slab in our DFT code, with a search for lower electronic states, 2 runs (111 to 120 atoms): 36 to 119 s each on 16 vCPUs (AMD EPYC, Intel Xeon).", "rev-vdW-DF2 force constants of an adsorbate by finite differences in our DFT code, 2 runs (120 atoms): 563 to 1,252 s each on 16 vCPUs (AMD EPYC, Intel Xeon)."]}